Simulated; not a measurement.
{"material": "6 layers of WSe₂, stacked as AbA CaC BcB CaC AbA BcB", "series": ["6 layers of WSe₂: the stacking changes"], "method": "Plane-wave PAW DFT in VASP, with static nuclei and a dipole correction, for a free-standing stack. It's relaxed in r²SCAN+rVV10 at 380 eV and 12×12 k-points, and again in each of rev-vdW-DF2, optB86b-vdW and LDA, on that method's own lattice. The lattice is the lone layer's. HSE06-D3(BJ) gives single points on the r²SCAN+rVV10 structures, at 350 eV and 6×6 k-points. Levels are generalised Kohn–Sham ones, on the mesh and the lines of symmetry, or for HSE06 on its mesh and at the main method's edges and valleys. Spin–orbit coupling is left out unless it's named, and starts with spin were tried in r²SCAN+rVV10. Each layer's type of structure is assumed, and it may never have been made in that form. The stacking is chosen, and keeps its threefold symmetry. It needn't be the lowest. The FFT grids are set by hand, so that compared runs share them, and VASP warns wherever one is under its accurate size.", "definitions": "A stacking's letters are its planes' sites from the bottom, with capitals for the anions and a space between layers. Two layers are parallel if the sites run the same way from the first plane of each to its second. The binding energy is against the layers alone on the same lattice, per area of one interface, and a spacing is between the facing planes of atoms. The potential's step is the electrostatic potential in the vacuum above less that below, and so is positive where the dipole points up. An electron's vacuum level is that much higher below than above. The polarisation is the dipole per area, which is ε₀ times the step. The moved electrons are those that cross the middle of a gap as the layers are put together.", "known_errors": ["Against measurements, r²SCAN+rVV10's mean absolute error, as a share of their mean, is 16% for the steps of BN's and four dichalcogenides' parallel stacks of 2 to 6 layers (chiefly Wang et al., arXiv:2108.07659, and Cao et al., arXiv:2407.20303; 14 values, mostly too low; 18% in changes between like cases, with 13 of 16 the right way; mark met); 0.3% for hexagonal layers' lattice constants, against their bulk crystals' (11 values, mostly too high; 2.2% in changes between like cases, with 53 of 53 the right way; mark met); 1.6% for the distances between layers' middles, against their bulk crystals' (13 values, mostly too high; 3.4% in changes between like cases, with 67 of 67 the right way; mark met). The marks are our own, and were set beforehand.", "r²SCAN+rVV10's steps are 10% off measured ones in bilayers and 20% in thicker stacks, for BN and dichalcogenides. It puts MoS₂'s above those of WS₂, MoSe₂ and WSe₂, where the one study of all four puts it lowest.", "The LDA has no long-range dispersion. Its binding energies in an early sample of bilayers differ from r²SCAN+rVV10's by 34% (144 cases, mostly below, and 50% at worst).", "Band edges and gaps weren't checked against measurements. These methods' gaps, HSE06's included, are usually under a free layer's quasiparticle gap."], "layers": [{"layer": "WSe₂", "structure": "trigonal prismatic (H)", "r²SCAN+rVV10": {"own_lattice_constant_A": 3.303, "strain_percent": 0.0, "size_of_its_own_step_V": 0.0}}], "each_layer_against_the_one_below": ["parallel", "parallel", "parallel", "parallel", "parallel"], "lattice_constant_A": {"r²SCAN+rVV10": 3.303, "rev-vdW-DF2": 3.299, "optB86b-vdW": 3.297, "LDA": 3.252}, "binding_energy_meV_per_A2": {"r²SCAN+rVV10": 21.92, "LDA": 12.44}, "spacings_from_the_bottom_A": {"r²SCAN+rVV10": [3.271, 3.263, 3.263, 3.264, 3.273], "rev-vdW-DF2": [3.183, 3.184, 3.185, 3.183, 3.184], "optB86b-vdW": [3.194, 3.194, 3.195, 3.193, 3.195], "LDA": [3.077, 3.086, 3.088, 3.085, 3.077]}, "potential's_step_mV": {"r²SCAN+rVV10": -49.3, "rev-vdW-DF2": -53.4, "optB86b-vdW": -50.9, "LDA": -65.4, "HSE06-D3(BJ)": -46.6}, "methods_agree_on_its_sign": "yes", "polarisation_pC_per_m": {"r²SCAN+rVV10": -0.437, "rev-vdW-DF2": -0.473, "optB86b-vdW": -0.451, "LDA": -0.579, "HSE06-D3(BJ)": -0.413}, "rise_of_the_mean_potential_at_the_atoms_from_each_layer_to_the_next_mV": {"r²SCAN+rVV10": [55.5, 48.8, -48.6, -49.8, -55.3], "rev-vdW-DF2": [62.3, 52.3, -52.2, -53.6, -62.2], "rev-vdW-DF2 with spin–orbit coupling": [61.5, 51.7, -51.5, -53.3, -61.5], "optB86b-vdW": [58.9, 50.0, -49.8, -51.2, -58.8], "LDA": [78.3, 63.7, -63.6, -65.5, -78.3], "HSE06": [53.0, 46.1, -45.9, -46.9, -52.8]}, "electrons_moved_up_across_each_gap_1e12_per_cm2": {"r²SCAN+rVV10": [-1.52, -1.49, 1.5, 1.47, 1.51]}, "gap_eV": {"r²SCAN+rVV10": 1.206, "rev-vdW-DF2": 1.016, "rev-vdW-DF2 with spin–orbit coupling": 0.835, "optB86b-vdW": 1.042, "LDA": 0.923, "HSE06": 1.599}, "valence_and_conduction_edges_against_the_vacuum_above_eV": {"r²SCAN+rVV10": [-5.136, -3.93], "rev-vdW-DF2": [-5.166, -4.15], "rev-vdW-DF2 with spin–orbit coupling": [-5.085, -4.251], "optB86b-vdW": [-5.125, -4.083], "LDA": [-5.161, -4.238], "HSE06": [-5.306, -3.707]}, "their_places": {"r²SCAN+rVV10": ["Γ, with 1%, 5%, 12%, 29%, 39% and 14% on the layers from the bottom", "0.56 of the way from Γ to K, with 5%, 21%, 39%, 25%, 9% and 2% on the layers from the bottom"], "rev-vdW-DF2 with spin–orbit coupling": ["K, with 0%, 0%, 0%, 0%, 1% and 99% on the layers from the bottom", "0.56 of the way from Γ to K, with 5%, 21%, 40%, 24%, 8% and 2% on the layers from the bottom"], "HSE06": ["Γ, with 2%, 7%, 14%, 30%, 36% and 12% on the layers from the bottom", "0.56 of the way from Γ to K, with 5%, 21%, 38%, 25%, 9% and 2% on the layers from the bottom"]}, "r²SCAN+rVV10_structure": {"cell_A": [[2.8606, -1.6516, 0.0], [2.8606, 1.6516, 0.0], [0.0, 0.0, 51.0]], "fractional_positions": {"Se": "0.0000 0.0000 0.1437; 0.0000 0.0000 0.2091; 0.6667 0.6667 0.2732; 0.6667 0.6667 0.3386; 0.3333 0.3333 0.4026; 0.3333 0.3333 0.4680; 0.6667 0.6667 0.5320; 0.6667 0.6667 0.5974; 0.0000 0.0000 0.6614; 0.0000 0.0000 0.7268; 0.3333 0.3333 0.7909; 0.3333 0.3333 0.8563", "W": "0.3333 0.3333 0.1764; 0.0000 0.0000 0.3059; 0.6667 0.6667 0.4353; 0.0000 0.0000 0.5647; 0.3333 0.3333 0.6941; 0.6667 0.6667 0.8236"}}, "run_times": ["r²SCAN+rVV10 relaxation in VASP, 3 runs (3 atoms): 64 to 159 s each on 8 vCPUs (AMD EPYC).", "r²SCAN+rVV10 relaxation in VASP (18 atoms): 1,813 s on 16 vCPUs (AMD EPYC).", "r²SCAN+rVV10 single point and bands in VASP (18 atoms): 353 s on 32 vCPUs (AMD EPYC).", "rev-vdW-DF2 relaxation in VASP, 2 runs (3 atoms): 74 to 81 s each on 8 vCPUs (AMD EPYC).", "rev-vdW-DF2 relaxation in VASP (18 atoms): 584 s on 16 vCPUs (AMD EPYC).", "rev-vdW-DF2 single point and bands in VASP (18 atoms): 236 s on 32 vCPUs (Intel Xeon).", "rev-vdW-DF2 single point and bands with spin–orbit coupling in VASP (18 atoms): 1,537 s on 32 vCPUs (AMD EPYC).", "optB86b-vdW relaxation in VASP, 2 runs (3 atoms): 79 to 81 s each on 8 vCPUs (AMD EPYC, Intel Xeon).", "optB86b-vdW relaxation in VASP (18 atoms): 841 s on 16 vCPUs (AMD EPYC).", "optB86b-vdW single point and bands in VASP (18 atoms): 230 s on 32 vCPUs (AMD EPYC).", "LDA relaxation in VASP, 2 runs (3 atoms): 29 to 35 s each on 8 vCPUs (AMD EPYC).", "LDA relaxation in VASP (18 atoms): 844 s on 16 vCPUs (Intel Xeon).", "LDA single point and bands in VASP (18 atoms): 240 s on 32 vCPUs (AMD EPYC).", "r²SCAN+rVV10 single points with spin in VASP (18 atoms): 1,637 s on 16 vCPUs (AMD EPYC).", "r²SCAN+rVV10 single points of the layers, together and alone, in VASP (18 atoms): 845 s on 16 vCPUs (Intel Xeon).", "HSE06-D3(BJ) single point in VASP (18 atoms): 1,688 s on 32 vCPUs (AMD EPYC)."]}